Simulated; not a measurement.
{"formula": "La2AuIn8", "space_group": "P4/mmm", "property": "orbital make-up of the electronic states", "method": {"name": "r²SCAN, with Löwdin's projections of the states", "program": "our DFT code", "known_error": "In our tests on 61 crystals, our DFT code and VASP agreed within 0.05 eV on a centre and 1 point on a share nine times in ten, but another choice of orbitals often changes a share by 10 to 60% of itself, and typically moves a centre by 0.1 eV, or by 0.3 for an early metal's d and 0.7 for a metal's p."}, "notes": ["Our DFT code projects the states on free atoms' orbitals, made orthogonal by Löwdin's method, and our own script averages over energy, so counts and shares are approximate.", "A shell's centre is the mean energy of the middle 80% of its filled states, over all its element's atoms, and its marks are the means around their 10% and 90% points. Its count includes its share of the bonds, so a formally empty shell has one too.", "Energies are from the Fermi level, and states are counted down to −12 eV, or −17 for La 5d, In 5s and In 5p. A shell may have gaps between its marks, so its centre is a mean and needn't be a level. Weight in a distant band can pull a mark far out, and the centre too.", "Densities of states are of both spins, and are converged to about 5%, except beside narrow peaks and in dips. Those at the Fermi level are averaged over about 0.1 eV, so beside a steep edge they take in its tail.", "The rest of the states lies in shells that aren't named, such as most elements' outer s, or in no orbital, as between the atoms. Most metals' empty p shells aren't projected on, so their neighbours' counts and shares take in part of that weight.", "The d shell of La is wide enough to take in part of the neighbours' states, so its weight in the filled states and at the Fermi level can be too high.", "The f shell of La is empty in the free atom, so its count is mixed in from other states, and its weight in the filled states and at the Fermi level depends much on the projection.", "These states are calculated without spin–orbit coupling, which would split Au 5d and In 5p."], "values": {"filled_shells": {"La 5d": {"electrons_per_atom": 2.5, "centre_eV": -2.33, "lower_mark_eV": -5.9, "upper_mark_eV": -0.4}, "La 4f": {"electrons_per_atom": 0.2, "centre_eV": -1.14, "lower_mark_eV": -3.8, "upper_mark_eV": -0.1}, "Au 5d": {"electrons_per_atom": 9.5, "centre_eV": -5.5, "lower_mark_eV": -6.5, "upper_mark_eV": -4.3}, "In 5s": {"electrons_per_atom": 1.2, "centre_eV": -5.35, "lower_mark_eV": -8.0, "upper_mark_eV": -2.0}, "In 5p": {"electrons_per_atom": 1.8, "centre_eV": -2.94, "lower_mark_eV": -7.0, "upper_mark_eV": -0.6}}, "states_at_the_fermi_level_per_eV_per_atom": 0.43, "mean_states_per_eV_per_atom_in_ranges_from_the_fermi_level": {"−1.5 to 0 eV": 0.47, "−0.3 to 0 eV": 0.42, "0 to 0.3 eV": 0.42, "0 to 1.5 eV": 0.49}, "shares_at_the_fermi_level_percent": {"In 5p": 49, "La 5d": 22, "In 5s": 16, "La 4f": 7, "Au 5d": 2, "the rest": 4}, "states_at_the_fermi_level_per_eV_per_atom_of_its_element": {"La 5d": 0.52, "La 4f": 0.16, "Au 5d": 0.1, "In 5s": 0.095, "In 5p": 0.29}}, "structure": {"cell": {"a": 4.822, "c": 12.379}, "sites": [["La", "2g", 0, 0, 0.3096], ["Au", "1a", 0, 0, 0], ["In", "2e", 0, 0.5, 0.5], ["In", "2h", 0.5, 0.5, 0.3072], ["In", "4i", 0, 0.5, 0.1261]], "relaxed_in": "r²SCAN", "starting_structure": "a calculated one from the Alexandria database"}, "ground_state": {"method": "r²SCAN", "program": "our DFT code", "energy_above_hull_meV_per_atom": 20, "magnetic_order": "none"}, "notes_on_the_results": {"notes": ["Within 1.5 eV of the Fermi level the density of states, per eV and atom and averaged over about 0.1 eV, is highest (0.83) at the upper end of that range. Within 1.5 eV of the Fermi level it is lowest (0.38) at −0.90 eV."]}, "run_times": {"this_property": ["Our DFT code, r²SCAN single point with density of states (11 atoms, 192 k-points, 1,176-point k-mesh for the density of states): 25 s on 16 vCPUs (AMD EPYC)."]}}